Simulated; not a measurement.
{"formula": "C18H28Br2", "space_group": "P-1", "property": "relaxed structure and formation energy", "method": {"name": "r²SCAN+rVV10", "program": "dft", "known_error": "On molecular and organic crystals with hydrogen in our tests, none with a Hubbard U, it put 14 formation energies 0.1 eV per atom below their measured enthalpies, and made volumes 5% too small, on average. Its competing phases and elements may have used any of our builds. Put on one zero, their energies agreed within 0.13 meV per atom in nine of ten, but about one magnetic run in fifty ended in another state."}, "notes": ["The hull is built from a list of measured and predicted phases of these elements, in the same method. Most of those were relaxed by a learned potential and then loosely by DFT, which in a few left the potential's cell as it was.", "The formation energy leaves out zero-point energy, which matters with so much hydrogen.", "The cohesive energy is relative to free atoms, and not to free molecules.", "An organic compound can lie far above the hull and still keep, since its bonds change only over high barriers.", "The groups are judged by their atoms' distances, and leave out bonds to metals.", "A label such as C1 counts that element's sites, in the structure's order.", "The formation energy is relative to graphite, H₂ molecules and solid Br₂.", "Our list of phases has no other structure of this formula, so none was compared.", "In a crystal of molecules, the gap in r²SCAN+rVV10 was typically 35 to 45% narrower than by G₀W₀ in our tests."], "structure": {"cell": {"a": 6.643, "b": 7.604, "c": 9.659, "alpha": 108.95, "beta": 99.37, "gamma": 108.21}, "sites": [["C", "2i", 0.0329, 0.0358, 0.3043], ["C", "2i", 0.0439, 0.5096, 0.8697], ["C", "2i", 0.1427, 0.0593, 0.8501], ["C", "2i", 0.1708, 0.5978, 0.1358], ["C", "2i", 0.2215, 0.6105, 0.0038], ["C", "2i", 0.2642, 0.1543, 0.3035], ["C", "2i", 0.3714, 0.1685, 0.84], ["C", "2i", 0.4345, 0.2324, 0.4582], ["C", "2i", 0.4526, 0.7248, 0.0053], ["H", "2i", 0.017, 0.8647, 0.6103], ["H", "2i", 0.0387, 0.9164, 0.3431], ["H", "2i", 0.0984, 0.1657, 0.9345], ["H", "2i", 0.1462, 0.9425, 0.8926], ["H", "2i", 0.2633, 0.2808, 0.2725], ["H", "2i", 0.3, 0.6729, 0.2443], ["H", "2i", 0.31, 0.0569, 0.2136], ["H", "2i", 0.3617, 0.2777, 0.7904], ["H", "2i", 0.3997, 0.3412, 0.5469], ["H", "2i", 0.4167, 0.0592, 0.759], ["H", "2i", 0.3966, 0.6938, 0.5433], ["H", "2i", 0.4287, 0.1077, 0.4927], ["H", "2i", 0.4464, 0.8344, 0.9554], ["H", "2i", 0.5039, 0.6203, 0.9249], ["Br", "2i", 0.0951, 0.5159, 0.6829]], "relaxed_in": "r²SCAN+rVV10", "before_relaxation": {"source": "a measured one from the Crystallography Open Database", "space_group": "P-1", "cell": {"a": 6.694, "b": 7.895, "c": 9.802, "alpha": 109.19, "beta": 99.29, "gamma": 108.45}, "sites": [["C", "2i", 0.029, 0.031, 0.302], ["C", "2i", 0.0433, 0.5103, 0.8712], ["C", "2i", 0.147, 0.0641, 0.851], ["C", "2i", 0.1703, 0.5967, 0.1341], ["C", "2i", 0.2196, 0.6087, 0.0041], ["C", "2i", 0.2577, 0.1466, 0.2991], ["C", "2i", 0.3742, 0.1737, 0.8412], ["C", "2i", 0.4305, 0.2266, 0.4513], ["C", "2i", 0.4501, 0.7239, 0.0054], ["H", "2i", 0.0157, 0.8803, 0.6235], ["H", "2i", 0.0365, 0.928, 0.3365], ["H", "2i", 0.106, 0.1564, 0.9254], ["H", "2i", 0.1536, 0.9622, 0.8872], ["H", "2i", 0.2541, 0.2564, 0.2726], ["H", "2i", 0.2839, 0.6624, 0.2278], ["H", "2i", 0.2994, 0.0609, 0.2201], ["H", "2i", 0.3657, 0.2719, 0.801], ["H", "2i", 0.3911, 0.3133, 0.5295], ["H", "2i", 0.4174, 0.0803, 0.7696], ["H", "2i", 0.425, 0.7001, 0.5546], ["H", "2i", 0.4365, 0.118, 0.477], ["H", "2i", 0.4432, 0.8236, 0.9667], ["H", "2i", 0.4974, 0.6337, 0.9343], ["Br", "2i", 0.0914, 0.5147, 0.6863]]}}, "values": {"formation_energy_eV_per_atom": -0.131, "energy_above_hull_meV_per_atom": 65, "cohesive_energy_eV_per_atom": 4.45, "band_gap_eV": 4.23, "gap_is_direct": false, "least_direct_gap_eV": 4.28, "density_g_per_cm3": 1.6, "volume_Å3_per_atom": 8.73, "magnetic_order": "none", "covalent_groups_of_non_metals_per_formula_unit": {"C18H28Br2": 1}, "dimensions_of_bonding": 0, "is_polar": false, "nearest_neighbours_Å": {"C–H": 1.08, "C–C": 1.39, "C–Br": 1.9}, "neighbours": {"C1, C3, C6, C7 and C9": "2 H at 1.10 Å (104 to 106° apart) and 2 C at 1.50 to 1.52 Å (C–C–C 112 to 116°)", "C2": "2 C at 1.39 and 1.40 Å (123° apart) and 1 Br at 1.90 Å", "C4": "1 H at 1.08 Å and 2 C at 1.39 and 1.40 Å (C–C–C 121°)", "C5": "3 C (2 at 1.40 and 1 at 1.50 Å)", "C8": "3 H at 1.09 Å and 1 C at 1.52 Å", "H1, H2, H3, H4, H5, H6, H7, H8, H9, H10, H11, H12, H13 and H14": "1 C at 1.08 to 1.10 Å", "Br": "1 C at 1.90 Å"}, "lowest_mixture_of_other_formulas": [{"formula": "CH4", "space_group": "I-43m", "share_of_atoms": 0.677, "formation_energy_eV_per_atom": -0.258, "structure_is_from": "the Materials Project"}, {"formula": "C", "share_of_atoms": 0.24}, {"formula": "HBr", "space_group": "Cmc2_1", "share_of_atoms": 0.083, "formation_energy_eV_per_atom": -0.264, "structure_is_from": "the Materials Project"}], "energy_above_that_mixture_meV_per_atom": 65}, "measured": ["Measured at 173 K: a = 6.694 Å, b = 7.895 Å, c = 9.802 Å, α = 109.19°, β = 99.29° and γ = 108.45° (Franz et al., Dalton Transactions, 2011; COD 7014916). The relaxed volume is 5.5% smaller. In the measured cell, the relaxed fractional coordinates put every atom but H within 0.07 Å of its measured place, and every H within 0.22 Å. A measured place of H is often rough, above all where it was found with X-rays, which hardly see H and put it too near the atom that it is bonded to.", "Measured: volume 9.23 Å³/atom (173 K, diffraction)."], "notes_on_the_results": {"notes": ["DFT reaches this structure both by itself and after a learned potential has taken the relaxation's first steps. No distortion of lower symmetry was looked for, except any that an order of spins or orbitals brings, so the crystal may be unstable against one.", "Its volume ends 5% smaller than in the measured structure from which it began. The calculation leaves out thermal and zero-point expansion.", "The strongest bonds, judged by their lengths, form separate C₁₈H₂₈Br₂ groups, and the shortest contact between those is H–H at 2.16 Å. Between atoms other than H it is Br–Br at 3.45 Å.", "No moments survive from a start with parallel spins.", "The band gap is indirect, from the zone-boundary point k = (0, 0.5, 0) to the zone-boundary point k = (0.5, −0.5, 0). The least direct gap lies at Γ. Here k is in the reciprocal axes of the conventional cell."]}, "run_times": {"relaxation_and_ground_state": ["The learned potential PET-MAD, first guess at the structure, which DFT may not use (48 atoms): 39 s on 4 vCPUs (AMD EPYC).", "r²SCAN+rVV10 single point, 2 runs (48 atoms, spin-polarised): 10 s (24 k-points) and 17 s (36 k-points) on 16 vCPUs (AMD EPYC).", "r²SCAN+rVV10 relaxation, 4 runs (48 atoms): from 10 s (36 k-points, 2 steps) to 20 s (24 k-points, 11 steps) on 16 vCPUs (AMD EPYC), summing to 58 s.", "r²SCAN+rVV10 single point with band energies, 3 runs (48 atoms, 36 k-points): from 8 s (bands at 15 k-points) to 15 s (bands at 117 k-points) on 16 vCPUs (AMD EPYC), summing to 36 s.", "Together these used 35 vCPU-minutes."]}}